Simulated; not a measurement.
{"material": "Hf0.5Zr0.5O2 with La on 6.25% of the cation sites, Ga on 6.25% of the cation sites and compensating vacancies on 3.12% of the O sites, stress-free", "series": ["Hf0.5Zr0.5O2 with 2 La on cation sites, 2 X on cation sites and 2 anion vacancies, in a cell of 32 formula units, stress-free: the element X changes", "Hf0.5Zr0.5O2 with n La on cation sites, n Ga on cation sites and n anion vacancies, in a cell of 32 formula units, stress-free: the number n changes", "Fluorite oxides with 2 La on cation sites, 2 Ga on cation sites and 2 anion vacancies, in a cell of 32 formula units, stress-free: the host changes", "Hf0.5Zr0.5O2 with 2 X on cation sites, 2 Ga on cation sites and 2 anion vacancies, in a cell of 32 formula units, stress-free: the element X changes"], "method": "Plane-wave PAW DFT in our DFT code, with static nuclei, in a neutral periodic cell of 32 formula units, Hf14Zr14La2Ga2O62. Structures were searched with the learned potential PET-MAD, which also proposed the steps, and relaxed on r²SCAN+rVV10's forces at the k-point (¼, ¼, ¼). Values in r²SCAN, PBEsol and LDA are each relaxed again in that functional, on its own lattice, and HSE06's are single points on the r²SCAN+rVV10 structures. Energies, gaps and charges are taken on four k-points that include Γ, after a search for lower electronic states, which also tries spin in the main method, and in the others if the gap is narrow. A gap is between the last filled and the first empty level there, a defect's included. The smooth cutoff is centred at 570 eV, or 510 eV in HSE06. The cell's edges are free and its angles held. The polar phase's long axis is a, its polar and spacer layers alternate along b, and its polar axis is c. Space groups are those of the pure oxides. The starting state was tested for a plateau by relaxing its atoms further, towards 0.001 eV/Å, and then its cell if they moved, and any fall of over 0.5 meV per formula unit was kept. The reversed states and any minimum on a route weren't tested so. The cations are in one fixed quasi-random arrangement. Coordinations are Hoppe's effective ones, with their weighted bond lengths. The dopants' and vacancies' sites aren't searched again in the reversed state, so it can differ in energy. Uniform reversal is a climbing elastic band on which the rows of anions along c are held in step, as is the ions' net shift along a and b. The atoms are otherwise free. A barrier is its top over the starting state. That top wasn't tested for a second unstable direction, so a lower way may lie beside it. The polarisation is half the charge that a reversal moves along c, by Berry phases. Those phases, and the images' and the reversed state's energies, are at (¼, ¼, ¼). The steepest slope is the field along c at which the band's own path would run downhill throughout. Nothing is relaxed in a field, so it only estimates the intrinsic coercive field. Real films switch by nuclei and moving walls, at lower fields. The free path holds no atoms, and its barrier depends on the cell's size. It was searched with PET-MAD, on which its way between the saddles rests. The other methods have only the saddle that is highest in the main one.", "known_errors": ["The checks against measurements give mean differences, for r²SCAN+rVV10 unless another method is named. Our marks were set beforehand. A value's is in brackets, and changes between compositions or stresses have to be within 50% of their size, with 80% going the right way.", "The polarisation by the tetragonal route, against spontaneous ones inferred from Y-doped HfO2 films: 12% off on 3 values (mark 20%). This met our marks.", "That polarisation, against √3 times the remanent one of (111) HfO2 films with Ce, Y or Zr: 2.1 times as large on 5 values (mark 20%); the changes are 46% off; 2 of 2 go the right way. This missed our marks. A remanent value counts only the part of a film that is polar and switches.", "The steepest slope of a uniform reversal's energy against its polarisation, on the route where it's least, against the coercive fields along c of (111) HfO2 films with Ce, Y or Zr: 7.7 times as large on 5 values (mark 50%). This missed our marks. Films switch by nuclei and moving walls.", "Barriers have no measured values. Other dopants weren't checked, nor the effects of vacancies or strain.", "VASP's r²SCAN+rVV10 differs by 4% on 22 barriers (of 74 meV per formula unit on average).", "In undoped crystals, on 24 barriers (of 106 meV per formula unit on average), the differences from the RPA are 5% for r²SCAN+rVV10, 7% for r²SCAN, 5% for PBEsol, 9% for LDA and 12% for HSE06.", "The free path is searched twice, the second time harder, and the lower sound one is kept. ", "Our DFT code warns that the Berry phases' mesh is coarse, but 2×2×4 k-points changed 15 polarisations by 0.3% at most.", "Another quasi-random arrangement of the dopants changed 48 uniform barriers by 11% on average, and 37 meV per formula unit at most."], "doubts": ["Some of these results are doubtful; see the notes after them."], "starting_state": {"r²SCAN+rVV10": {"a_b_c_A": [5.261, 5.041, 5.111], "volume_per_cation_site_A3": 33.89, "by_element": {"La": {"coordination": 6.7, "bond_A": 2.418, "bader_charge_e": 2.14}, "Hf": {"coordination": 6.6, "bond_A": 2.124, "bader_charge_e": 2.72}, "Zr": {"coordination": 6.6, "bond_A": 2.142, "bader_charge_e": 2.68}, "Ga": {"coordination": 4.7, "bond_A": 1.956, "bader_charge_e": 2.0}, "O": {"coordination": 3.2, "bond_A": 2.126, "bader_charge_e": -1.35}}, "mean_anion_shifts_from_fluorite_A": {"tetragonal_along_a": 0.325, "polar_along_c": 0.251, "antipolar_along_c": 0.279}}, "gap_eV": {"r²SCAN+rVV10": 3.92, "HSE06": 4.99}}, "uniform_reversal": {"by the tetragonal structure": {"motion": "The threefold oxygens go back through their fluorite sites, and the same layers end polar.", "no_band_to_a_reversed_state": "In r²SCAN+rVV10 the reversed state relaxed to a structure nearer to the tetragonal phase. It ended 0.41 Å rms from the pure tetragonal phase, with 4 atoms over 0.7 Å from its sites, and 24% of the way to the antipolar phase.", "r²SCAN+rVV10": {"tetragonal_minimum": "a distorted one, in which only 19% of the Hf and Zr that could have eight bonds keep them", "anions'_mean_travel_against_the_cations_A": 0.25, "effective_charge_of_an_anion_over_that_travel_e": -1.98, "images": {"charge_switched_uC_per_cm2": [0.0, 5.5, 10.7, 16.1, 28.2, 39.1, 45.2], "energy_meV_per_formula_unit": [0.0, 10.1, 21.1, 24.8, 9.2, -16.9, -27.2], "largest_force_left_eV_per_A": 0.04}}, "top": {"r²SCAN+rVV10": {"a_b_c_A": [5.241, 5.084, 5.107], "volume_per_cation_site_A3": 34.02, "by_element": {"La": {"coordination": 6.9, "bond_A": 2.413, "bader_charge_e": 2.14}, "Hf": {"coordination": 6.2, "bond_A": 2.114, "bader_charge_e": 2.72}, "Zr": {"coordination": 6.3, "bond_A": 2.133, "bader_charge_e": 2.68}, "Ga": {"coordination": 4.6, "bond_A": 1.946, "bader_charge_e": 2.0}, "O": {"coordination": 3.1, "bond_A": 2.118, "bader_charge_e": -1.35}}, "mean_anion_shifts_from_fluorite_A": {"tetragonal_along_a": 0.301, "polar_along_c": 0.157, "antipolar_along_c": 0.151}}, "gap_eV": {"r²SCAN+rVV10": 4.21, "HSE06": 5.28}}}, "with the layers changing roles": {"motion": "The spacer layers turn polar as the polar ones turn into spacers. Halfway is the Pbcn structure, or the tetragonal one where the antipolar shift vanishes.", "barrier_meV_per_formula_unit": {"r²SCAN+rVV10": 27.5, "r²SCAN": 25.7, "PBEsol": 24.4, "LDA": 22.7, "HSE06": 22.9}, "polarisation_uC_per_cm2": {"r²SCAN+rVV10": 43.6, "r²SCAN": 41.7, "PBEsol": 43.4, "LDA": 44.9}, "steepest_slope_as_a_field_there_and_back_MV_per_cm": {"r²SCAN+rVV10": [9.3, 6.6], "r²SCAN": [8.5, 5.4], "PBEsol": [8.9, 5.5], "LDA": [9.1, 5.5]}, "reversed_state's_energy_meV_per_formula_unit": {"r²SCAN+rVV10": 6.7, "r²SCAN": 6.2, "PBEsol": 10.1, "LDA": 11.9}, "antipolar_shift_near_halfway_A": {"r²SCAN+rVV10": 0.06, "r²SCAN": 0.05, "PBEsol": 0.05, "LDA": 0.04}, "r²SCAN+rVV10": {"anions'_mean_travel_against_the_cations_A": 0.484, "effective_charge_of_an_anion_over_that_travel_e": -1.96, "images": {"charge_switched_uC_per_cm2": [0.0, 4.5, 9.2, 13.6, 19.1, 24.3, 32.2, 39.6, 47.5, 54.6, 61.9, 70.1, 74.4, 78.3, 82.7, 87.2], "energy_meV_per_formula_unit": [0.0, 4.0, 13.1, 20.5, 25.9, 27.4, 24.5, 19.6, 17.1, 18.6, 20.9, 23.5, 21.1, 16.4, 10.3, 6.7], "largest_force_left_eV_per_A": 0.07}}, "top": {"r²SCAN+rVV10": {"a_b_c_A": [5.233, 5.085, 5.104], "volume_per_cation_site_A3": 33.96, "by_element": {"La": {"coordination": 7.0, "bond_A": 2.409, "bader_charge_e": 2.14}, "Hf": {"coordination": 6.3, "bond_A": 2.12, "bader_charge_e": 2.72}, "Zr": {"coordination": 6.3, "bond_A": 2.136, "bader_charge_e": 2.68}, "Ga": {"coordination": 4.8, "bond_A": 1.959, "bader_charge_e": 2.0}, "O": {"coordination": 3.1, "bond_A": 2.122, "bader_charge_e": -1.35}}, "mean_anion_shifts_from_fluorite_A": {"tetragonal_along_a": 0.293, "polar_along_c": 0.114, "antipolar_along_c": 0.126}}, "gap_eV": {"r²SCAN+rVV10": 4.1, "HSE06": 5.17}}}, "across the cation planes": {"motion": "The threefold oxygens go on through a plane of cations, by the Pbcm structure. That moves charge the opposite way to the other two routes.", "no_band_to_a_reversed_state": "In r²SCAN+rVV10 the reversed state relaxed to a structure nearer to the tetragonal phase. It ended 0.28 Å rms from the pure tetragonal phase, with 1 atom over 0.7 Å from its sites, and 16% of the way to the antipolar phase."}}, "lowest_free_path_found": {"search": "PET-MAD relaxed 6 paths, towards 1 reversed state. The one that was kept, by its r²SCAN+rVV10 top, began as the route with the layers changing roles, taken as a moving front. It has 2 high summits in PET-MAD, of which r²SCAN+rVV10 refined 1.", "barrier_meV_per_formula_unit": {"r²SCAN+rVV10": 10.1, "r²SCAN": 7.3, "PBEsol": 11.6, "LDA": 13.6}, "PET-MAD": {"deepest_well_on_the_way_under_both_polar_states_meV_per_formula_unit": 12}, "r²SCAN+rVV10": {"barrier_eV_per_cell": 0.32, "barrier_over_the_lowest_uniform_one": 0.37, "rows_of_oxygen_at_the_top": {"under a fifth of the way": 1, "on their way": 5, "over four fifths of the way": 10}}, "top": {"r²SCAN+rVV10": {"a_b_c_A": [5.257, 5.082, 5.101], "volume_per_cation_site_A3": 34.07, "by_element": {"La": {"coordination": 6.7, "bond_A": 2.423, "bader_charge_e": 2.14}, "Hf": {"coordination": 6.5, "bond_A": 2.121, "bader_charge_e": 2.72}, "Zr": {"coordination": 6.2, "bond_A": 2.13, "bader_charge_e": 2.68}, "Ga": {"coordination": 4.1, "bond_A": 1.902, "bader_charge_e": 1.97}, "O": {"coordination": 3.1, "bond_A": 2.116, "bader_charge_e": -1.35}}, "mean_anion_shifts_from_fluorite_A": {"tetragonal_along_a": 0.332, "polar_along_c": -0.165, "antipolar_along_c": 0.185}}, "gap_eV": {"r²SCAN+rVV10": 4.05, "HSE06": 5.14}}}, "changes": {"from": "Hf0.5Zr0.5O2, stress-free", "the barrier to uniform reversal with the layers changing roles, in meV per formula unit": "Not compared, as the two cases' bands pass by different structures halfway.", "the barrier on the lowest free path found, in meV per formula unit": {"r²SCAN+rVV10": -46.7, "r²SCAN": -54.1, "PBEsol": -44.7, "LDA": -42.3, "methods_agree_on_the_sign": "yes", "note": "The two paths lead to different reversed states, by different routes, which the methods can rank differently."}}, "r²SCAN+rVV10_structure_at_the_top_with_the_layers_changing_roles": {"cell_A": [[10.466, 0.0, 0.0], [0.0, 10.171, 0.0], [0.0, 0.0, 10.209]], "fractional_positions": {"La": "0.9898 0.9935 0.0092; 0.5014 0.5095 0.5238", "Hf": "0.0185 0.0057 0.5088; 0.9824 0.2519 0.7557; 0.0172 0.5024 0.5012; 0.9908 0.7422 0.2581; 0.2612 0.2412 0.4998; 0.2567 0.7406 0.4906; 0.4987 0.2512 0.2616; 0.4811 0.2420 0.7597; 0.5026 0.5085 0.0088; 0.4986 0.7457 0.2613; 0.7363 0.0156 0.7503; 0.7448 0.2576 0.0175; 0.7651 0.2413 0.5025; 0.7377 0.7452 0.0154", "Zr": "0.9939 0.2461 0.2575; 0.0105 0.5019 0.0162; 0.0067 0.7372 0.7405; 0.2436 0.0062 0.2527; 0.2295 0.0188 0.7724; 0.2610 0.2634 0.0255; 0.2355 0.5008 0.7638; 0.2654 0.7417 0.0079; 0.4998 0.0043 0.0101; 0.5145 0.0069 0.5038; 0.7434 0.0060 0.2550; 0.7447 0.5031 0.2592; 0.7484 0.5049 0.7645; 0.7654 0.7449 0.5099", "Ga": "0.2352 0.5025 0.2596; 0.5065 0.7594 0.7606", "O": "0.1410 0.1345 0.1348; 0.1118 0.1401 0.3844; 0.1382 0.1383 0.6301; 0.1023 0.1368 0.8708; 0.0959 0.3842 0.1565; 0.1729 0.3996 0.4085; 0.0784 0.3961 0.6611; 0.1609 0.3888 0.9103; 0.1528 0.6234 0.1247; 0.1095 0.6404 0.3757; 0.1470 0.6280 0.6185; 0.1018 0.6236 0.8707; 0.1008 0.8785 0.1750; 0.1777 0.9052 0.4178; 0.1127 0.8858 0.6511; 0.1506 0.8747 0.8978; 0.3944 0.1352 0.1369; 0.3624 0.1030 0.3866; 0.3844 0.0979 0.6405; 0.3469 0.1224 0.8954; 0.3463 0.3914 0.1602; 0.4148 0.3353 0.4133; 0.3328 0.3595 0.6567; 0.4164 0.3560 0.9125; 0.4082 0.6470 0.1227; 0.3489 0.6171 0.3641; 0.3822 0.6883 0.6464; 0.3482 0.6003 0.8959; 0.3499 0.8865 0.1352; 0.4202 0.8505 0.4185; 0.4119 0.8713 0.8777; 0.6383 0.1269 0.1332; 0.6146 0.1344 0.3815; 0.6355 0.1444 0.6305; 0.5959 0.1436 0.8879; 0.5955 0.3775 0.1470; 0.6686 0.3811 0.3966; 0.5866 0.3952 0.6958; 0.6735 0.4220 0.9279; 0.6415 0.6211 0.1334; 0.6234 0.6477 0.3766; 0.6608 0.6408 0.6395; 0.5948 0.6573 0.8856; 0.5953 0.8780 0.1445; 0.6715 0.8964 0.4083; 0.5853 0.8967 0.6619; 0.6968 0.9110 0.9131; 0.8768 0.1332 0.1428; 0.8643 0.1070 0.3875; 0.8915 0.1166 0.6329; 0.8413 0.1420 0.8775; 0.8491 0.3723 0.1515; 0.9203 0.3517 0.4135; 0.8267 0.3572 0.6556; 0.9084 0.3880 0.8926; 0.8915 0.6212 0.1346; 0.8640 0.6088 0.3891; 0.9026 0.6124 0.6333; 0.8609 0.6736 0.8828; 0.8439 0.8638 0.1491; 0.9254 0.8537 0.4125; 0.8516 0.8682 0.6716"}}, "notes_on_the_results": {"doubts": ["In PET-MAD the free path passes through a structure 12 meV per formula unit below both polar states. The barrier that is given counts from the start, and the climb out of that structure is larger.", "The structure found as the free path's top lies no higher than an end of its path in HSE06 (5.3 meV per formula unit), so it's no top there, and isn't given as a barrier."]}, "run_times": ["tighter r²SCAN+rVV10 relaxations of the phases in our DFT code, 12 runs (94 atoms): 50 to 1,095 s each on 8 vCPUs (AMD EPYC, Intel Xeon).", "one route's r²SCAN+rVV10 relaxations and elastic bands in our DFT code, with starts and steps from PET-MAD, 3 runs (94 atoms): 397 to 6,887 s each on 8 vCPUs (AMD EPYC, Intel Xeon).", "a search for paths with PET-MAD, and its r²SCAN+rVV10 saddles in our DFT code, 2 runs (94 atoms): 357 to 414 s each on 16 vCPUs (Intel Xeon, Intel Xeon 6975P-C).", "r²SCAN+rVV10 single points in our DFT code, with a search for lower electronic states and Bader charges (94 atoms): 1,300 s on 16 vCPUs (Intel Xeon).", "the phases, bands and saddle relaxed again in r²SCAN, in our DFT code, with steps from PET-MAD (94 atoms): 2,251 s on 8 vCPUs (Intel Xeon).", "tighter r²SCAN relaxations of the phases in our DFT code (94 atoms): 407 s on 8 vCPUs (Intel Xeon).", "r²SCAN single points in our DFT code, with a search for lower electronic states (94 atoms): 836 s on 8 vCPUs (Intel Xeon).", "the phases, bands and saddle relaxed again in PBEsol, in our DFT code, with steps from PET-MAD (94 atoms): 851 s on 8 vCPUs (Intel Xeon).", "tighter PBEsol relaxations of the phases in our DFT code (94 atoms): 295 s on 8 vCPUs (Intel Xeon).", "PBEsol single points in our DFT code, with a search for lower electronic states (94 atoms): 232 s on 8 vCPUs (Intel Xeon).", "the phases, bands and saddle relaxed again in LDA, in our DFT code, with steps from PET-MAD (94 atoms): 1,875 s on 8 vCPUs (Intel Xeon).", "tighter LDA relaxations of the phases in our DFT code (94 atoms): 382 s on 8 vCPUs (Intel Xeon).", "LDA single points in our DFT code, with a search for lower electronic states (94 atoms): 262 s on 8 vCPUs (Intel Xeon).", "HSE06 single points in our DFT code, with a search for lower electronic states (94 atoms): 2,325 s on 16 vCPUs (Intel Xeon).", "r²SCAN+rVV10 single points in our DFT code, with a search for lower electronic states and Berry phases (94 atoms): 1,342 s on 16 vCPUs (Intel Xeon).", "r²SCAN single points in our DFT code, with a search for lower electronic states and Berry phases (94 atoms): 2,264 s on 8 vCPUs (Intel Xeon).", "PBEsol single points in our DFT code, with a search for lower electronic states and Berry phases (94 atoms): 924 s on 8 vCPUs (Intel Xeon).", "LDA single points in our DFT code, with a search for lower electronic states and Berry phases (94 atoms): 245 s on 8 vCPUs (Intel Xeon).", "r²SCAN+rVV10 single points in our DFT code, with a search for lower electronic states, 2 runs (94 atoms): 157 to 160 s each on 16 vCPUs (Intel Xeon).", "HSE06 single points in our DFT code, with a search for lower electronic states (94 atoms): 14 s on one H100."]}